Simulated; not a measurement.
{"formula": "Mn4ZnGa3", "space_group": "Pmmm", "property": "electric field gradients and quadrupole couplings", "method": {"name": "r²SCAN", "program": "dft", "known_error": "In our tests on 74 crystals, none a known magnet or with a U, 83 quadrupole couplings lay typically 10% from the measured ones, but small ones can be far off, and in four salts with nearly degenerate d orbitals Fe's Mössbauer splittings were mostly 1.6 to 3 times too large."}, "notes": ["The gradients are for atoms at rest. Vzz is the tensor's principal value of largest size. A coupling is the size of eQVzz/h, for the isotope's tabulated quadrupole moment Q (Stone, IAEA, INDC(NDS)-0833, 2021). A site's number counts its element's sites in the structure's order.", "The gradients are those of the magnetic state, whose order, uneven filling of the orbitals or slight distortion can give a site a gradient or an asymmetry that the structure's symmetry forbids. Where it makes a site's atoms differ, the largest is given. An NQR line leaves out the hyperfine field of that order, which would split it.", "The remaining notes are on the crystal's structure and ground state.", "r²SCAN can give a metal moments that are too large, or that the real one lacks, and can choose the wrong order.", "r²SCAN's large moments on Mn made several metals' volumes over 5% too large in our tests."], "caution": "Some of these results are doubtful; see the notes after them.", "values": {"sites": {"Mn1": {"Vzz_1e21_V_per_m2": 3.8, "asymmetry": 0.18, "isotope": "55Mn", "quadrupole_coupling_size_MHz": 30.3, "highest_NQR_line_MHz": 9.03}, "Mn2": {"Vzz_1e21_V_per_m2": 5.15, "asymmetry": 0.04, "isotope": "55Mn", "quadrupole_coupling_size_MHz": 41.1, "highest_NQR_line_MHz": 12.3}, "Mn3": {"Vzz_1e21_V_per_m2": 4.43, "asymmetry": 0.12, "isotope": "55Mn", "quadrupole_coupling_size_MHz": 35.3, "highest_NQR_line_MHz": 10.6}, "Zn": {"Vzz_1e21_V_per_m2": -2.79, "asymmetry": 0.13, "isotope": "67Zn", "quadrupole_coupling_size_MHz": 8.24, "highest_NQR_line_MHz": 2.46}, "Ga1": {"Vzz_1e21_V_per_m2": -3.88, "asymmetry": 0.07, "Vzz_axis": "along a", "isotope": "69Ga", "quadrupole_coupling_size_MHz": 16.1, "highest_NQR_line_MHz": 8.03}, "Ga2": {"Vzz_1e21_V_per_m2": -2.9, "asymmetry": 0.03, "Vzz_axis": "along a", "isotope": "69Ga", "quadrupole_coupling_size_MHz": 12.0, "highest_NQR_line_MHz": 6.0}}}, "structure": {"cell": {"a": 3.633, "b": 3.945, "c": 7.906}, "sites": [["Mn", "1a", 0, 0, 0], ["Mn", "1c", 0, 0, 0.5], ["Mn", "2r", 0, 0.5, 0.2528], ["Zn", "1f", 0.5, 0.5, 0], ["Ga", "1h", 0.5, 0.5, 0.5], ["Ga", "2s", 0.5, 0, 0.2462]], "relaxed_in": "r²SCAN", "starting_structure": "a calculated one from the Alexandria database"}, "ground_state": {"method": "r²SCAN", "program": "dft", "energy_above_hull_meV_per_atom": 16, "magnetic_order": "antiferromagnetic"}, "notes_on_the_results": {"notes": ["By Löwdin's projections, Ga1's p orbital along the axis of Vzz holds 1.00 electrons, and the two across it 0.82 each on average; Ga2's p orbital along the axis of Vzz holds 0.99 electrons, and the two across it 0.94 each on average. These counts move charge from anions to cations, so they compare only between sites with like neighbours, and to about 0.03 electron. In our tests an imbalance of under 0.2 electron followed the gradient poorly.", "At Mn1, Mn2, Mn3 and Zn, a coarser mesh of k-points may change the gradient by up to a quarter, or by 0.04 × 10²¹ V/m² where it is small.", "The remaining notes are on the crystal's structure and ground state.", "The crystal's relaxation moved far from the starting structure.", "Against the structure on which the magnetic orders were first compared, the lowest one's relaxation strains the crystal by up to 3.4%."]}, "run_times": {"this_property": ["r²SCAN single point with electric field gradients, 2 runs (16 atoms, spin-polarised): 27 s (400 k-points) and 53 s (768 k-points) on 16 vCPUs.", "r²SCAN single point (16 atoms, 400 k-points, spin-polarised): 41 s on 16 vCPUs (AMD EPYC).", "Together these used 32 vCPU-minutes."]}}